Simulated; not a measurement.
{"material": "amorphous SiO₂/largely crystalline HfO₂ with an oxide layer of 75% Sc and 25% P", "family": "dipole layers between amorphous silica and largely crystalline hafnia", "design": {"dopant": "P", "codopant": "Sc", "share": 75}, "added_cations_1e14_per_cm2": {"P": 1.81, "Sc": 5.44}, "method": "Learned potentials made this structure. NEP89 quenched the two films, and PET-MAD relaxed them, and then, with every mass set to 25 u, melted the middle of the stack at 5000 K, held it at 3200 K for 4.5 ps, cooled it to 1400 K in 9 ps and then to 100 K, and relaxed it. r²SCAN at 500 eV (PAW, Γ point, dipole correction) then relaxed it for up to 12 steps, towards 0.12 eV/Å. Atoms tagged 0 stayed where the potentials put them, and those tagged 2 moved as one body. The undoped stacks' and crystalline oxides' values were calculated beforehand in the DFT code, with the same PAW files. A threshold shift is the vacuum step of a blank, which is the same stack with a layer of HfO₂, less this stack's. In trials with P alone, no chain of bonds joined the silica to the hafnia in 3 of 16 cells. The shift of such a cell is that of two separate faces with the oxide between them, and not of a bonded gate stack.", "check_against_measurements": "This method missed its check: for six elements, differences between mean shifts were 0.32 V off, where 0.25 was allowed and predicting no change gives 0.44. That supports a large change's direction, and not its size. The other quantities are unchecked. No measured shift was compared for P. Measured with Sc alone, in other stacks: −0.05 V for a whole film of its oxide, with fixed charge taken out (Adachi et al., ECS Transactions 11(4), 157, 2007).", "limits": "There is no silicon channel, gate metal or fixed charge, and the layer was put at the interface by hand. The potentials have no explicit long-range electrostatics. PET-MAD's energies favour large dipoles more than r²SCAN's do, so it probably exaggerates differences between layers. The slab's free faces can set its gap. The melt's height is fixed by an assumed volume for each oxide, which the added thickness mostly repeats.", "note": "This is one small glass. Its step scatters from glass to glass by 0.6 to 1.2 V, depending on the layer, so only the mean of many is a prediction. A state's shares are as the DFT code divides it among the atoms, and another division would give other shares.", "zero_of_the_shifts": "The blank only adds HfO₂ to HfO₂, which should shift nothing, yet its vacuum step lies 0.26 ± 0.05 V from that of the stack with no layer, for an unknown cause. So the zero of these shifts is unsure by about that much, and those from the blank were mostly more negative than the measured ones. This layer's mean shift is negative from the blank and positive from the stack with no layer, so the calculation doesn't show which way it moves a threshold.", "threshold_shift_of_all_cells_V": {"mean": -0.219, "standard_error": 0.077, "cells": 128, "mean_from_the_stack_with_no_layer": 0.046}, "r2SCAN": {"vacuum_step_hafnia_less_silica_eV": -1.265, "slab_gap_eV": 3.817, "highest_filled_state_shares": {"Si": 0.07, "O": 0.93, "Hf": 0.0, "Sc": 0.0, "P": 0.0}, "lowest_empty_state_shares": {"Si": 0.01, "O": 0.23, "Hf": 0.02, "Sc": 0.73, "P": 0.0}, "threshold_shift_V": -1.137, "largest_force_left_eV_per_angstrom": 0.113, "dopants": {"P": {"effective_coordination_number": 3.98, "oxygen_bond_angstrom": 1.535, "share_of_its_oxygens_on_Si": 0.0, "share_of_its_oxygens_on_Hf": 0.75}, "Sc": {"effective_coordination_number": 4.73, "oxygen_bond_angstrom": 2.064, "share_of_its_oxygens_on_Si": 0.57, "share_of_its_oxygens_on_Hf": 0.33}}, "Si_O_Si_bridges": 39, "oxygens_on_one_Si": 17, "O_O_bonds": 0}, "structure_from_the_learned_potentials": {"cell_angstrom": [10.5, 10.5, 29.0], "elements": "Si O O O O O Si Si Si O O Si O O O O Si O Si O O Si Si O O O Si O O Si O O Si Si O Si O Si O O Si Si Si O O O O O Si O O O O O O O O O Si O O O Si O Si O Si O O O Si O Hf Hf Hf O O O O O O O O O O O O Hf Hf Hf O O Hf Hf Hf O Hf Hf O Hf Hf O O O O O Hf O O O Hf Hf O Hf O O O Hf O Hf O O O O O O O O Hf O O O O O O Hf Hf Hf O Hf O O O O O Sc O O P Sc O O O O Sc P O Sc O O O O Sc Sc O O", "tags": "1110001011101001010110000001010001111000110010010101001010110110100101012222112221122111111211222121212111221111211122122111122222122121222111221111111111111111111111", "positions_angstrom": [[9.149, 7.9, 12.687], [8.833, 5.135, 9.882], [3.627, 7.787, 9.916], [1.648, 9.165, 5.633], [3.771, 7.743, 5.255], [7.476, 1.032, 5.896], [4.516, 3.97, 12.182], [8.667, 5.42, 8.309], [1.736, 2.29, 16.398], [9.49, 9.004, 11.583], [7.012, 2.547, 10.534], [5.131, 8.196, 6.042], [7.628, 7.404, 12.609], [7.151, 5.95, 8.189], [3.136, 3.356, 7.198], [10.1, 6.649, 12.464], [9.757, 3.975, 6.287], [4.304, 3.515, 13.744], [4.71, 3.02, 7.17], [5.865, 4.717, 11.787], [2.02, 4.233, 9.409], [0.182, 9.459, 6.249], [2.316, 7.725, 5.951], [6.136, 0.165, 7.918], [9.752, 8.157, 5.912], [8.655, 4.036, 7.475], [6.038, 0.501, 6.359], [1.58, 9.15, 10.951], [9.465, 2.635, 5.482], [1.801, 4.9, 10.843], [4.958, 1.707, 6.232], [1.26, 6.576, 5.532], [10.224, 6.617, 6.097], [2.408, 7.777, 10.999], [4.431, 2.527, 11.366], [5.519, 2.114, 10.161], [3.275, 10.101, 13.559], [5.891, 5.716, 7.2], [1.317, 1.88, 8.5], [0.708, 3.971, 7.004], [6.148, 9.92, 9.321], [10.31, 5.084, 12.845], [0.189, 0.71, 8.659], [9.818, 6.382, 7.668], [2.9, 7.596, 12.572], [0.458, 9.828, 7.825], [9.933, 0.17, 5.533], [5.353, 0.476, 10.243], [9.016, 1.282, 6.25], [8.337, 0.87, 14.383], [6.062, 6.858, 6.026], [10.439, 0.507, 10.225], [9.345, 1.273, 7.87], [4.539, 5.926, 8.092], [1.551, 6.479, 10.613], [2.402, 7.455, 7.562], [0.505, 4.284, 11.589], [9.585, 5.311, 5.359], [0.265, 9.987, 11.426], [6.857, 2.804, 15.076], [4.741, 8.423, 7.613], [0.436, 0.192, 12.873], [3.811, 8.607, 13.555], [5.104, 2.772, 8.715], [6.421, 7.557, 13.648], [5.697, 9.625, 5.536], [1.774, 3.389, 8.069], [8.812, 4.44, 13.082], [5.662, 4.224, 6.601], [3.161, 1.96, 15.653], [3.788, 7.325, 8.368], [6.92, 8.702, 9.761], [4.524, 4.576, 23.305], [8.024, 9.828, 23.323], [6.274, 1.911, 22.208], [8.024, 0.796, 21.931], [8.847, 4.866, 18.723], [5.97, 6.067, 14.098], [6.276, 8.534, 23.692], [4.525, 3.323, 21.72], [8.028, 8.578, 21.738], [4.353, 6.828, 17.981], [2.632, 7.601, 20.104], [6.272, 5.723, 23.738], [6.271, 0.477, 23.744], [5.728, 2.614, 17.804], [6.21, 1.986, 20.086], [0.764, 8.361, 19.582], [4.483, 8.155, 19.527], [2.826, 5.459, 17.791], [6.159, 7.303, 20.143], [4.524, 0.795, 21.923], [10.031, 4.615, 17.022], [1.434, 3.326, 19.671], [4.524, 9.83, 23.32], [1.024, 0.797, 21.924], [1.024, 4.577, 23.31], [8.031, 3.077, 19.409], [4.527, 8.575, 21.737], [6.226, 0.777, 18.232], [8.023, 4.575, 23.309], [0.172, 10.137, 19.197], [2.774, 0.48, 23.741], [10.37, 7.69, 17.417], [4.971, 9.843, 18.718], [9.66, 7.232, 20.064], [2.776, 7.166, 22.217], [9.771, 3.284, 23.684], [8.115, 1.0, 18.726], [9.943, 2.459, 19.947], [4.708, 3.496, 19.579], [8.574, 7.974, 16.247], [9.777, 8.536, 23.694], [7.821, 6.399, 19.46], [0.928, 4.982, 18.471], [1.224, 3.805, 16.172], [8.025, 6.051, 21.925], [9.774, 1.914, 22.212], [3.069, 4.798, 19.777], [9.776, 7.167, 22.218], [2.776, 5.724, 23.738], [9.218, 9.923, 16.567], [8.94, 5.86, 15.783], [6.514, 4.609, 19.653], [2.99, 2.191, 20.112], [2.776, 3.284, 23.676], [1.02, 3.324, 21.726], [9.775, 0.479, 23.745], [2.774, 1.913, 22.207], [8.024, 3.324, 21.723], [3.779, 5.268, 15.871], [9.774, 5.724, 23.738], [1.026, 6.048, 21.924], [9.322, 8.519, 14.209], [1.025, 8.574, 21.736], [9.964, 0.928, 17.878], [1.024, 9.831, 23.319], [6.275, 7.166, 22.217], [6.273, 3.282, 23.677], [10.149, 10.392, 14.68], [3.61, 3.65, 17.746], [9.177, 2.859, 17.317], [4.526, 6.049, 21.92], [2.774, 8.536, 23.69], [1.35, 2.011, 18.0], [2.648, 5.95, 14.383], [5.824, 0.892, 13.926], [1.687, 6.609, 16.233], [6.948, 1.265, 14.896], [3.922, 1.421, 13.77], [6.623, 0.566, 16.236], [6.812, 8.082, 15.184], [3.132, 4.803, 11.813], [5.328, 8.519, 12.975], [4.876, 3.528, 16.119], [1.221, 8.023, 16.671], [7.496, 7.422, 17.784], [7.445, 4.783, 14.768], [0.571, 1.233, 15.858], [1.078, 8.956, 15.496], [6.297, 4.975, 16.386], [3.793, 7.705, 14.905], [5.332, 6.683, 16.152], [7.71, 4.245, 11.196], [2.074, 8.528, 17.829], [0.941, 5.137, 13.973]]}, "structure_after_r2SCAN": {"cell_angstrom": [10.5, 10.5, 29.0], "elements": "Si O O O O O Si Si Si O O Si O O O O Si O Si O O Si Si O O O Si O O Si O O Si Si O Si O Si O O Si Si Si O O O O O Si O O O O O O O O O Si O O O Si O Si O Si O O O Si O Hf Hf Hf O O O O O O O O O O O O Hf Hf Hf O O Hf Hf Hf O Hf Hf O Hf Hf O O O O O Hf O O O Hf Hf O Hf O O O Hf O Hf O O O O O O O O Hf O O O O O O Hf Hf Hf O Hf O O O O O Sc O O P Sc O O O O Sc P O Sc O O O O Sc Sc O O", "tags": "1110001011101001010110000001010001111000110010010101001010110110100101012222112221122111111211222121212111221111211122122111122222122121222111221111111111111111111111", "positions_angstrom": [[9.072, 7.912, 12.531], [8.851, 5.097, 9.868], [3.62, 7.799, 9.907], [1.648, 9.165, 5.633], [3.771, 7.743, 5.255], [7.476, 1.032, 5.896], [4.542, 4.015, 12.136], [8.667, 5.42, 8.309], [1.67, 2.335, 16.205], [9.429, 9.032, 11.45], [6.994, 2.453, 10.523], [5.131, 8.196, 6.042], [7.554, 7.416, 12.458], [7.151, 5.95, 8.189], [3.136, 3.356, 7.198], [10.002, 6.657, 12.265], [9.757, 3.975, 6.287], [4.323, 3.583, 13.69], [4.71, 3.02, 7.17], [5.922, 4.689, 11.731], [2.049, 4.232, 9.395], [0.182, 9.459, 6.249], [2.316, 7.725, 5.951], [6.136, 0.165, 7.918], [9.752, 8.157, 5.912], [8.655, 4.036, 7.475], [6.038, 0.501, 6.359], [1.523, 9.151, 10.844], [9.465, 2.635, 5.482], [1.823, 4.913, 10.816], [4.958, 1.707, 6.232], [1.26, 6.576, 5.532], [10.224, 6.617, 6.097], [2.367, 7.794, 10.943], [4.412, 2.543, 11.358], [5.487, 2.083, 10.149], [3.221, 10.192, 13.39], [5.891, 5.716, 7.2], [1.317, 1.88, 8.5], [0.708, 3.971, 7.004], [6.07, 9.899, 9.312], [10.294, 5.139, 12.749], [0.189, 0.71, 8.659], [9.818, 6.382, 7.668], [2.839, 7.66, 12.524], [0.458, 9.828, 7.825], [9.933, 0.17, 5.533], [5.243, 0.458, 10.207], [9.016, 1.282, 6.25], [8.282, 0.921, 14.198], [6.062, 6.858, 6.026], [10.408, 0.568, 10.213], [9.345, 1.273, 7.87], [4.539, 5.926, 8.092], [1.538, 6.48, 10.568], [2.402, 7.455, 7.562], [0.546, 4.274, 11.566], [9.585, 5.311, 5.359], [0.224, 9.989, 11.352], [6.826, 2.861, 14.904], [4.741, 8.423, 7.613], [0.424, 0.194, 12.78], [3.776, 8.711, 13.452], [5.104, 2.772, 8.715], [6.345, 7.604, 13.485], [5.697, 9.625, 5.536], [1.774, 3.389, 8.069], [8.825, 4.442, 13.004], [5.662, 4.224, 6.601], [3.101, 2.03, 15.478], [3.788, 7.325, 8.368], [6.795, 8.658, 9.774], [4.562, 4.702, 23.117], [8.062, 9.954, 23.135], [6.312, 2.038, 22.02], [8.062, 0.922, 21.742], [8.897, 4.965, 18.57], [5.854, 6.133, 13.946], [6.314, 8.66, 23.504], [4.563, 3.449, 21.532], [8.066, 8.704, 21.549], [4.404, 6.973, 17.84], [2.654, 7.693, 19.899], [6.31, 5.849, 23.549], [6.309, 0.603, 23.556], [5.596, 2.666, 17.605], [6.239, 2.111, 19.89], [0.77, 8.465, 19.407], [4.518, 8.284, 19.383], [2.852, 5.644, 17.705], [6.201, 7.434, 19.966], [4.562, 0.922, 21.735], [10.029, 4.7, 16.835], [1.464, 3.416, 19.463], [4.561, 9.956, 23.132], [1.062, 0.923, 21.735], [1.062, 4.703, 23.122], [8.082, 3.182, 19.226], [4.564, 8.701, 21.548], [6.212, 0.89, 18.069], [8.06, 4.702, 23.12], [0.151, 10.226, 19.031], [2.812, 0.606, 23.553], [10.332, 7.743, 17.255], [4.976, 9.957, 18.562], [9.682, 7.332, 19.88], [2.814, 7.292, 22.029], [9.808, 3.41, 23.495], [8.109, 1.112, 18.546], [9.978, 2.547, 19.778], [4.712, 3.597, 19.389], [8.545, 8.005, 16.066], [9.815, 8.662, 23.505], [7.829, 6.48, 19.282], [0.953, 5.048, 18.262], [1.089, 3.806, 15.907], [8.062, 6.177, 21.737], [9.811, 2.04, 22.024], [3.094, 4.921, 19.647], [9.813, 7.293, 22.03], [2.814, 5.85, 23.55], [9.175, 9.961, 16.42], [8.888, 5.915, 15.597], [6.536, 4.714, 19.445], [3.023, 2.296, 19.919], [2.813, 3.41, 23.487], [1.057, 3.45, 21.538], [9.813, 0.605, 23.556], [2.812, 2.039, 22.018], [8.061, 3.45, 21.535], [3.751, 5.405, 15.758], [9.812, 5.85, 23.55], [1.064, 6.175, 21.736], [9.265, 8.54, 14.045], [1.062, 8.7, 21.548], [9.941, 0.994, 17.708], [1.062, 9.957, 23.131], [6.313, 7.292, 22.028], [6.311, 3.408, 23.489], [10.066, 10.43, 14.543], [3.526, 3.794, 17.598], [9.159, 2.953, 17.172], [4.563, 6.175, 21.731], [2.812, 8.662, 23.502], [1.338, 2.084, 17.815], [2.637, 6.116, 14.285], [5.773, 0.939, 13.778], [1.67, 6.687, 16.111], [6.904, 1.327, 14.736], [3.89, 1.494, 13.599], [6.615, 0.636, 16.081], [6.777, 8.13, 15.007], [3.179, 4.861, 11.75], [5.268, 8.59, 12.821], [4.766, 3.619, 15.945], [1.173, 8.096, 16.508], [7.448, 7.444, 17.58], [7.372, 4.844, 14.605], [0.522, 1.245, 15.708], [1.014, 8.981, 15.304], [6.252, 5.031, 16.221], [3.781, 7.864, 14.83], [5.344, 6.788, 16.028], [7.744, 4.151, 11.147], [2.032, 8.641, 17.638], [0.921, 5.332, 13.862]]}, "run_times": ["melt and quench of 2 cells with the learned potential PET-MAD, 64 runs (166 atoms): 2,189 to 5,757 s each on 4 vCPUs (AMD EPYC, Intel Xeon).", "r²SCAN relaxation, 128 runs (166 atoms): 149 to 872 s each on 16 vCPUs (AMD EPYC, Intel Xeon).", "HSE06 single point, 4 runs (166 atoms): 520 to 951 s each on 16 vCPUs (AMD EPYC, Intel Xeon)."]}